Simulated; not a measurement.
{"formula": "Mg5Pt10Si16", "space_group": "F-43m", "property": "Raman spectrum", "method": {"name": "harmonic modes at Γ, from force constants by perturbation theory in r²SCAN", "program": "The DFT code, with our own scripts for the modes and their symmetries", "known_error": "In our tests on 8 metals, half of 23 measured Raman lines were met within 2.1%, but three were 13 to 15% off."}, "notes": ["Only a few kinds of bond are examined in naming a mode's motion, so it may also stretch others.", "The lines' areas aren't calculated.", "The k-points can move a metal's low modes far: in our tests a denser mesh raised one by half in one metal, and made a large imaginary one real in another.", "The values leave out spin–orbit coupling."], "caution": "Some of these results are doubtful; see the notes after them.", "values": {"lines_allowed_by_symmetry": 27, "strongest_line_cm-1": null, "strongest_line_percent_of_area": null, "strongest_line_efficiency_1e-9_per_cm_per_sr": null, "total_efficiency_1e-9_per_cm_per_sr": null, "lines": [{"frequency_cm-1": 70, "symmetry": "T2", "kinetic_energy_and_motion": "Pt 91%"}, {"frequency_cm-1": 86, "symmetry": "E", "kinetic_energy_and_motion": "Pt 91%"}, {"frequency_cm-1": 102, "symmetry": "T2", "kinetic_energy_and_motion": "Pt 99%"}, {"frequency_cm-1": 111, "symmetry": "A1", "kinetic_energy_and_motion": "Pt 100%"}, {"frequency_cm-1": 128, "symmetry": "T2", "kinetic_energy_and_motion": "Pt 96%"}, {"frequency_cm-1": 128, "symmetry": "E", "kinetic_energy_and_motion": "Pt 85%, Si 15%"}, {"frequency_cm-1": 133, "symmetry": "T2", "kinetic_energy_and_motion": "Pt 87%"}, {"frequency_cm-1": 158, "symmetry": "A1", "kinetic_energy_and_motion": "Pt 99%"}, {"frequency_cm-1": 164, "symmetry": "T2", "kinetic_energy_and_motion": "Mg 95%"}, {"frequency_cm-1": 196, "symmetry": "T2", "kinetic_energy_and_motion": "Si 57%, Mg 35%"}, {"frequency_cm-1": 198, "symmetry": "T2", "kinetic_energy_and_motion": "Mg 64%, Si 22%"}, {"frequency_cm-1": 214, "symmetry": "T2", "kinetic_energy_and_motion": "Mg 47%, Si 45%"}, {"frequency_cm-1": 215, "symmetry": "E", "kinetic_energy_and_motion": "Mg 79%, Si 20%"}, {"frequency_cm-1": 217, "symmetry": "A1", "kinetic_energy_and_motion": "Mg 99%"}, {"frequency_cm-1": 253, "symmetry": "T2", "kinetic_energy_and_motion": "Si 60%, Mg 32%"}, {"frequency_cm-1": 270, "symmetry": "E", "kinetic_energy_and_motion": "Si 66%, Mg 20%; stretches Pt–Si"}, {"frequency_cm-1": 318, "symmetry": "T2", "kinetic_energy_and_motion": "Si 91%; stretches Pt–Si"}, {"frequency_cm-1": 322, "symmetry": "E", "kinetic_energy_and_motion": "Si 94%; stretches Pt–Si"}, {"frequency_cm-1": 334, "symmetry": "T2", "kinetic_energy_and_motion": "Si 96%; stretches Pt–Si"}, {"frequency_cm-1": 396, "symmetry": "T2", "kinetic_energy_and_motion": "Si 95%; stretches Pt–Si"}, {"frequency_cm-1": 396, "symmetry": "A1", "kinetic_energy_and_motion": "Si 99%; stretches Si–Si"}, {"frequency_cm-1": 411, "symmetry": "A1", "kinetic_energy_and_motion": "Si 100%; stretches Pt–Si and Si–Si"}, {"frequency_cm-1": 413, "symmetry": "T2", "kinetic_energy_and_motion": "Si 97%; stretches Si–Si and Pt–Si"}, {"frequency_cm-1": 438, "symmetry": "E", "kinetic_energy_and_motion": "Si 97%; stretches Pt–Si"}, {"frequency_cm-1": 476, "symmetry": "E", "kinetic_energy_and_motion": "Si 99%; stretches Si–Si"}, {"frequency_cm-1": 482, "symmetry": "T2", "kinetic_energy_and_motion": "Si 100%; stretches Si–Si"}, {"frequency_cm-1": 487, "symmetry": "A1", "kinetic_energy_and_motion": "Si 100%; stretches Si–Si"}], "optical_modes_by_where_symmetry_allows_them": {"Raman": "6A1 + 7E", "Raman and infrared": "14T2", "neither Raman nor infrared": "A2 + 9T1"}}, "structure": {"cell": {"a": 12.607}, "sites": [["Mg", "4a", 0, 0, 0], ["Mg", "16e", 0.3437, 0.3437, 0.3437], ["Pt", "16e", 0.1264, 0.1264, 0.1264], ["Pt", "24f", 0.268, 0, 0], ["Si", "16e", 0.5721, 0.5721, 0.5721], ["Si", "48h", 0.1834, 0.1834, 0.9559]], "relaxed_in": "r²SCAN", "starting_structure": "a measured one from the Crystallography Open Database"}, "ground_state": {"method": "r²SCAN", "program": "dft", "energy_above_hull_meV_per_atom": 0, "magnetic_order": "none"}, "notes_on_the_results": {"notes": ["In r²SCAN the crystal has no gap, so any laser would be in resonance.", "A separate calculation of its harmonic spectrum, by frozen waves, found no imaginary mode at its own wavevectors."]}, "run_times": {"this_property": ["r²SCAN DFPT Γ-point phonons with their ground state (31 atoms, 6×6×6 k-mesh): 1.8 h on 16 vCPUs (AMD EPYC)."]}}